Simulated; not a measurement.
{"formula": "Li2O2", "space_group": "P-6m2", "property": "infrared spectrum", "method": {"name": "r²SCAN, from the harmonic vibrations at Γ and the Born charges", "program": "dft", "known_error": "In our tests of r²SCAN on 200 measured infrared and Raman lines of 41 crystals, half of the frequencies were within 1.6% and nine in ten within 7%, soft ones worst, but no intensity was compared with a measurement."}, "notes": ["The lines are at their harmonic, transverse frequencies. Stability away from Γ wasn't calculated. Intensities are areas, averaged over directions and for a mole of the formula as it's written. A relative one has the largest as 100, and is null where symmetry forbids the line. Brackets give the direction of the field that is absorbed. Only the main shares of the kinetic energy are given. A line with no motion named may still stretch bonds.", "The remaining notes are on the crystal's structure and ground state.", "The gap in r²SCAN is typically 20 to 30% too narrow, by our tests."], "caution": "Some of these results are doubtful; see the notes after them.", "values": {"infrared_active_lines": 4, "strongest_line_cm-1": 535, "its_intensity_km_per_mol": 490, "total_intensity_km_per_mol": 1318, "highest_polar_longitudinal_frequency_cm-1": 715, "lines": [{"frequency_cm-1": 251, "symmetry": "E″", "relative_intensity": null, "raman_active": true, "kinetic_energy": "O 100%", "motion": "turns O₂ groups"}, {"frequency_cm-1": 258, "symmetry": "A2″ (∥ c)", "relative_intensity": 85, "raman_active": false, "kinetic_energy": "Li 71%, O 29%"}, {"frequency_cm-1": 285, "symmetry": "E′ (⊥ c)", "relative_intensity": 83, "raman_active": true, "kinetic_energy": "Li 86%"}, {"frequency_cm-1": 529, "symmetry": "A2″ (∥ c)", "relative_intensity": 0, "raman_active": false, "kinetic_energy": "Li 99%"}, {"frequency_cm-1": 535, "symmetry": "E′ (⊥ c)", "relative_intensity": 100, "raman_active": true, "kinetic_energy": "Li 84%, O 16%"}, {"frequency_cm-1": 840, "symmetry": "A1′", "relative_intensity": null, "raman_active": true, "kinetic_energy": "O 100%", "motion": "stretches O–O"}]}, "structure": {"cell": {"a": 3.096, "c": 3.94}, "sites": [["Li", "1a", 0, 0, 0], ["Li", "1d", "1/3", "2/3", 0.5], ["O", "2i", "2/3", "1/3", 0.1934]], "relaxed_in": "r²SCAN", "starting_structure": "a calculated one from the Alexandria database"}, "ground_state": {"method": "r²SCAN", "program": "dft", "energy_above_hull_meV_per_atom": 31, "magnetic_order": "none"}, "notes_on_the_results": {"notes": ["By symmetry, the optical modes are A1′ + E″, seen in Raman spectra alone; 2A2″, seen in infrared spectra alone; and 2E′, seen in both Raman and infrared spectra.", "The second strongest line, at 258 cm⁻¹, is 85% as strong as the strongest, so a small error could make them change places.", "The Born charges, as means over directions and each element's atoms, are 1.03 for Li and −1.03 for O.", "The remaining notes are on the crystal's structure and ground state.", "The crystal lies 31 meV per atom above another structure of this formula, one from the Materials Project in space group P6_3/mmc."]}, "run_times": {"this_property": ["r²SCAN DFPT Γ-point phonons, permittivity and Born charges with their ground state (4 atoms, 567 k-points, 800-point k-mesh for the field's response in a reduced basis): 30 s on 4 vCPUs (AMD EPYC)."]}}